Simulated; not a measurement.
{"material": "amorphous C₆₃B₂₀N₁₇ at 2.877 g/cm³", "nominal_atomic_percent": {"B": 20.0, "C": 63.0, "N": 17.0}, "how_its_cells_were_made": "Learned potentials (NEPs) cooled 6 melts of about 99 atoms (starting temperature 5000 to 5300 K) at 43 to 180 K/ps, at the stated density. Of several coolings of each, the amorphous one of lowest energy was annealed by the learned potential PET-MAD. The amorphous ones were 3 from NEP89. VASP, in r²SCAN+rVV10 without spin, then relaxed each glass's atoms at 0 K. Springs hindered gas molecules from forming while it was hot. The density is an input. So fast a quench leaves far more dangling bonds than a real film has, and the composition may really crystallise or unmix.", "cell": "Number 1 of 3. One cell's values scatter about the glass's.", "atoms_in_the_cell": {"B": 19, "C": 62, "N": 17}, "structure": {"method": "A learned potential's quench, last relaxed in r²SCAN+rVV10 by our DFT code.", "cubic_cell_side_angstrom": 8.819, "positions_angstrom": {"B": [[1.21, 8.24, 2.09], [8.7, 3.46, 6.24], [3.73, 7.94, 1.67], [8.19, 8.08, 5.27], [6.52, 3.16, 1.7], [4.67, 3.8, 3.63], [4.11, 1.43, 6.0], [8.23, 0.38, 2.3], [2.71, 0.94, 1.82], [4.71, 1.36, 1.26], [2.15, 6.15, 1.03], [8.58, 4.94, 2.48], [5.66, 3.58, 5.14], [5.42, 5.55, 1.76], [7.93, 6.38, 7.14], [2.91, 0.18, 7.95], [8.14, 2.23, 8.65], [5.44, 3.21, 8.09], [1.2, 5.72, 6.59]], "C": [[0.24, 3.65, 1.59], [2.19, 1.95, 4.26], [3.44, 7.89, 6.77], [5.86, 1.44, 3.43], [7.73, 4.9, 0.2], [5.88, 4.97, 7.54], [8.23, 1.74, 3.08], [6.18, 2.23, 7.05], [8.56, 1.69, 4.53], [0.79, 1.47, 0.11], [6.92, 6.71, 1.51], [5.45, 8.27, 5.04], [2.46, 7.92, 5.5], [6.53, 6.22, 3.87], [5.83, 7.56, 8.33], [1.06, 6.36, 4.21], [4.48, 8.07, 3.97], [7.93, 5.77, 1.32], [6.97, 0.25, 1.24], [4.73, 8.61, 6.34], [7.95, 1.02, 6.69], [3.89, 3.5, 8.2], [5.6, 2.09, 5.75], [0.6, 2.43, 2.41], [6.88, 1.33, 0.2], [7.86, 3.54, 0.7], [1.08, 0.17, 8.11], [6.61, 0.88, 7.6], [7.08, 4.83, 3.41], [1.69, 2.94, 3.33], [1.71, 2.62, 8.69], [0.87, 7.62, 8.52], [4.23, 5.62, 6.01], [5.7, 8.61, 7.43], [3.54, 4.56, 0.16], [4.4, 5.72, 0.58], [2.02, 6.4, 5.33], [2.02, 4.27, 3.48], [5.96, 6.79, 2.63], [1.15, 1.23, 4.78], [6.93, 2.45, 3.06], [0.46, 0.31, 6.8], [3.34, 4.64, 3.98], [3.24, 5.57, 4.98], [6.43, 7.02, 5.01], [1.11, 1.17, 1.56], [7.63, 0.74, 5.23], [5.72, 0.49, 2.22], [5.06, 6.26, 8.09], [7.1, 3.54, 4.18], [4.07, 6.56, 7.01], [1.01, 5.31, 3.35], [5.06, 8.0, 2.61], [4.4, 2.17, 3.49], [2.88, 2.57, 7.93], [5.34, 4.74, 6.17], [6.64, 7.76, 0.6], [0.12, 7.44, 4.09], [1.3, 0.13, 5.67], [1.41, 3.73, 0.64], [3.16, 8.15, 4.08], [6.18, 0.92, 4.83]], "N": [[0.51, 6.67, 7.57], [0.02, 8.02, 2.92], [2.59, 8.33, 2.75], [2.26, 4.76, 0.61], [3.74, 1.96, 2.24], [0.78, 4.43, 6.55], [8.26, 3.13, 4.87], [3.5, 1.77, 4.61], [3.43, 6.62, 1.13], [1.17, 7.24, 0.93], [5.76, 2.32, 0.6], [7.25, 5.29, 7.8], [7.98, 2.45, 7.13], [5.84, 4.37, 2.46], [3.17, 1.47, 7.18], [7.41, 7.05, 6.02], [3.57, 0.33, 0.63]]}}, "density": {"method": "It's an input.", "g_per_cm3": 2.88}, "pressure": {"method": "The static pressure at that density, in r²SCAN+rVV10 by our DFT code.", "known_error": "It was within 1.5 GPa of VASP's in 19 films. It depends on the quench, and isn't a prediction of a deposited film's stress.", "gpa": 5.1}, "thermal_conductivity": {"method": "Calculated by the harmonic theory of Allen and Feldman, in r²SCAN+rVV10 without spin, by our plane-wave PAW DFT code. That relaxed the cell's atoms again at its volume, to 0.003 eV/Å, and found its force constants by perturbation theory, at 500 eV and the k-point (¼, ¼, ¼). They were interpolated to 4×4×4 wavevectors. The long-ranged forces of the Born charges are left out in this cell, where the filled and empty levels at that k-point, which may be a defect's, lie within 0.5 eV, and the levels there are smeared by 0.05 eV. A mode's diffusivity sums its couplings to the others by the heat flux, and we gave that sum's delta function a Gaussian's standard deviation of 2.8 meV, which is four spacings of the lower half of the modes. The modes have Bose–Einstein statistics, and the structure is frozen at every temperature. Anharmonicity, the long free paths of sound waves, any electrons' heat and a film's interfaces are left out.", "known_error": "It failed its check, and can read far too low. For 17 films of silicon nitride, silicon and carbon at room temperature, it gave a median 0.7 of the measured value, and 0.4 to 1.0 for eight in ten. It told them apart no better than one constant does. Hydrogenated silicon came out at a third of the measured value, and a bulk diamond-like carbon at under a tenth. Three carbon films read 0.8 to 1.5 at room temperature, and 0.4 to 0.9 at 100 K.", "cautions": ["Some of these results are doubtful; see the notes after them."], "at_300_k_w_per_m_k": 1.94, "along_x_y_and_z_at_300_k_w_per_m_k": [1.82, 2.0, 1.99], "by_temperature_w_per_m_k": {"100 K": 0.418, "150 K": 0.813, "200 K": 1.23, "250 K": 1.61, "300 K": 1.94, "400 K": 2.43, "500 K": 2.76, "600 K": 2.98}, "notes_on_the_results": {"cautions": ["In this cell, halving or doubling the Gaussian changes the value at 100 K by 30%."]}}, "notes_on_the_results": {"remarks": ["3 of the 6 melts ended with crystallites or stacked layers, and are left out."]}, "run_times": ["r²SCAN+rVV10 relaxation, perturbation theory and Allen–Feldman sums in our DFT code (98 atoms): 278 s on 16 vCPUs (AMD EPYC)."]}